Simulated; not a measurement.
{"material": "amorphous La₀.₆Hf₀.₄O₁.₇ on InAlAs₂", "family": "amorphous insulators on silicon, germanium and other cubic channels", "design": {"channel": "InAlAs2", "host": "La", "guest": "Hf", "share": 0.4, "nitrogen": 0}, "what": "one cell of amorphous La₀.₆Hf₀.₄O₁.₇", "formula": "Hf15La22O63", "method": "Quenched from the melt with the learned potential PET-MAD, which also gave the vibrations, and relaxed with its cell in r²SCAN (our DFT code). The gap with vibrations is from one snapshot, so its difference from the gap at rest is noisy. A gap is at Γ. It passes over one filled level for every 20 anions, and up to as many empty ones that are spread over fewer than ten atoms. The optical permittivity is from r²SCAN in VASP.", "check_against_measurements": {"summary": "This method failed its check, against internal photoemission from one group on 12 channels and photoemission from seven groups on silicon. Between channels, a change in the insulator's conduction edge over the channel's valence edge was 0.68 eV off (root mean square), where 0.5 was allowed and predicting no change gives 0.70. A change of insulator was 0.69 eV off for electrons, against 0.64, and 0.87 for holes, against 0.92. Without silica, both were about twice as far off as predicting no change. Against internal photoemission, the conduction edges of insulators other than silica lay 0.5 eV too low on silicon, on average, and 0.5 eV too high on germanium. Barriers for holes were 0.7 eV too high on average, and Al₂O₃'s and HfO₂'s on silicon 0.9 to 2.3 eV too high. Nine of the alloy channels weren't compared, SiGe among them. The channel's gap, which the barrier for electrons subtracts, is unchecked, as are the density, the permittivity and the bonds.", "properties": {}}, "caveats": ["By our own rule, a cell is partly crystallised if its cations' strongest Bragg peak is over half a perfect crystal's. Glassy ones have 0.15 to 0.4 of it, and some lie between.", "The hybrid's gaps of these glasses can miss those of real films by about 2 eV either way. Silica's is 9.9 eV against a measured 8.9 (Afanas'ev and Stesmans, 2000)."], "quench_ps": 13.8, "partly_crystallised": false, "density_g_cm3": 7.128, "optical_permittivity_zz": 4.096, "gap_ev": {"r2scan": 4.202, "hse06": 5.237, "dielectric_dependent_pbe0": 5.931, "dielectric_dependent_pbe0_with_vibrations": 5.697}, "cations": {"Hf": {"anions_around": 5.867, "median_bond_angstrom": 2.083}, "La": {"anions_around": 7.0, "median_bond_angstrom": 2.484}}, "largest_force_left_ev_angstrom": 0.034, "structure_from_learned_potential": {"lattice_angstrom": [[11.596, 0.0, 0.0], [0.0, 11.596, 0.0], [0.0, 0.0, 11.596]], "sites_fractional": [["O", 0.0337, 0.676, 0.7903], ["Hf", 0.2107, 0.199, 0.0683], ["La", 0.3926, 0.6869, 0.869], ["O", 0.4168, 0.4771, 0.9346], ["Hf", 0.2585, 0.6904, 0.1479], ["O", 0.253, 0.5012, 0.7348], ["O", 0.7655, 0.4621, 0.878], ["Hf", 0.6339, 0.2072, 0.7131], ["O", 0.2995, 0.8145, 0.5276], ["La", 0.2188, 0.2111, 0.4023], ["La", 0.6209, 0.1806, 0.0154], ["O", 0.5689, 0.6099, 0.7928], ["O", 0.5789, 0.3467, 0.8152], ["O", 0.2241, 0.5194, 0.1266], ["O", 0.1956, 0.0552, 0.536], ["La", 0.4025, 0.5118, 0.4973], ["O", 0.2549, 0.0813, 0.2149], ["O", 0.5157, 0.3919, 0.599], ["La", 0.3816, 0.3466, 0.7721], ["O", 0.5985, 0.1587, 0.2176], ["O", 0.248, 0.0603, 0.9495], ["Hf", 0.8804, 0.9978, 0.0409], ["O", 0.1898, 0.3085, 0.2043], ["O", 0.0295, 0.1338, 0.3559], ["O", 0.3236, 0.6931, 0.3187], ["O", 0.7499, 0.1292, 0.8195], ["O", 0.5917, 0.6578, 0.515], ["O", 0.664, 0.7775, 0.2855], ["O", 0.7708, 0.9032, 0.6883], ["La", 0.689, 0.0089, 0.3533], ["La", 0.8175, 0.471, 0.0867], ["La", 0.7166, 0.7773, 0.8655], ["O", 0.8315, 0.6771, 0.468], ["O", 0.5022, 0.4686, 0.3334], ["O", 0.7891, 0.6833, 0.6911], ["O", 0.5143, 0.1295, 0.8302], ["La", 0.1008, 0.8379, 0.9012], ["O", 0.2348, 0.8601, 0.1186], ["La", 0.0723, 0.465, 0.2641], ["O", 0.4187, 0.682, 0.0866], ["O", 0.602, 0.9031, 0.5073], ["O", 0.9344, 0.1212, 0.6329], ["O", 0.6661, 0.6378, 0.0125], ["La", 0.9056, 0.78, 0.2834], ["Hf", 0.4321, 0.1008, 0.2084], ["O", 0.1973, 0.5706, 0.4932], ["La", 0.4704, 0.8036, 0.4123], ["La", 0.405, 0.4216, 0.1462], ["Hf", 0.8724, 0.0222, 0.761], ["O", 0.4885, 0.9512, 0.2784], ["La", 0.1432, 0.151, 0.774], ["La", 0.8907, 0.2967, 0.5104], ["O", 0.9802, 0.4284, 0.9881], ["Hf", 0.4034, 0.0002, 0.8821], ["O", 0.329, 0.0637, 0.726], ["O", 0.089, 0.9457, 0.7153], ["La", 0.6951, 0.5808, 0.3464], ["La", 0.145, 0.5011, 0.9166], ["O", 0.0024, 0.8764, 0.0939], ["O", 0.8678, 0.5954, 0.2267], ["O", 0.5133, 0.8507, 0.8947], ["O", 0.6115, 0.391, 0.0722], ["La", 0.5926, 0.2832, 0.4023], ["Hf", 0.1257, 0.9639, 0.192], ["O", 0.4776, 0.0236, 0.0475], ["O", 0.6212, 0.157, 0.5541], ["Hf", 0.1391, 0.4378, 0.6028], ["O", 0.1016, 0.8854, 0.3415], ["La", 0.5593, 0.831, 0.111], ["Hf", 0.9559, 0.6663, 0.6393], ["O", 0.2975, 0.8567, 0.805], ["Hf", 0.5987, 0.4941, 0.9258], ["Hf", 0.9117, 0.1761, 0.2334], ["Hf", 0.177, 0.728, 0.4206], ["O", 0.8955, 0.8976, 0.887], ["O", 0.7356, 0.4223, 0.4623], ["O", 0.2087, 0.6837, 0.9689], ["O", 0.0495, 0.1097, 0.1137], ["Hf", 0.7291, 0.7964, 0.5517], ["O", 0.4093, 0.2193, 0.338], ["O", 0.7262, 0.9216, 0.0349], ["La", 0.8941, 0.3066, 0.8459], ["O", 0.8297, 0.8996, 0.448], ["O", 0.7939, 0.1869, 0.3655], ["O", 0.1011, 0.671, 0.2715], ["O", 0.9773, 0.1086, 0.8798], ["Hf", 0.2501, 0.9316, 0.6473], ["O", 0.0612, 0.3292, 0.721], ["O", 0.9137, 0.348, 0.2258], ["O", 0.773, 0.3142, 0.68], ["O", 0.8617, 0.9968, 0.2232], ["La", 0.6875, 0.5005, 0.6552], ["O", 0.0488, 0.7704, 0.536], ["O", 0.2818, 0.3423, 0.5662], ["La", 0.0064, 0.9857, 0.4982], ["O", 0.968, 0.5038, 0.6055], ["O", 0.078, 0.3624, 0.4496], ["O", 0.821, 0.1668, 0.0676], ["O", 0.2087, 0.2954, 0.9213], ["O", 0.3871, 0.2318, 0.085]]}, "structure_after_r2scan": {"lattice_angstrom": [[11.837, -0.042, 0.114], [-0.042, 11.757, 0.293], [0.114, 0.293, 11.293]], "sites_fractional": [["O", 0.033, 0.6665, 0.8178], ["Hf", 0.2176, 0.2001, 0.0677], ["La", 0.4006, 0.6888, 0.8712], ["O", 0.4287, 0.4872, 0.9495], ["Hf", 0.2566, 0.6981, 0.1466], ["O", 0.262, 0.4958, 0.7216], ["O", 0.775, 0.4739, 0.9122], ["Hf", 0.628, 0.2352, 0.7044], ["O", 0.2916, 0.7926, 0.5432], ["La", 0.2194, 0.1972, 0.4133], ["La", 0.6234, 0.1629, 0.001], ["O", 0.5798, 0.6056, 0.7864], ["O", 0.5946, 0.339, 0.8732], ["O", 0.2406, 0.5255, 0.1493], ["O", 0.1941, 0.0258, 0.5167], ["La", 0.3965, 0.4983, 0.5256], ["O", 0.2573, 0.0689, 0.2051], ["O", 0.5213, 0.3661, 0.6347], ["La", 0.3953, 0.3388, 0.8222], ["O", 0.5943, 0.1583, 0.2115], ["O", 0.2552, 0.0787, 0.932], ["Hf", 0.883, 0.0177, 0.0281], ["O", 0.2036, 0.3035, 0.2081], ["O", 0.05, 0.1093, 0.3371], ["O", 0.3171, 0.7223, 0.3169], ["O", 0.7442, 0.1346, 0.8076], ["O", 0.5391, 0.6268, 0.5017], ["O", 0.6465, 0.7795, 0.2749], ["O", 0.8379, 0.9139, 0.6417], ["La", 0.7003, 0.9991, 0.3088], ["La", 0.8265, 0.4368, 0.1157], ["La", 0.7051, 0.7848, 0.8488], ["O", 0.7804, 0.655, 0.4632], ["O", 0.4724, 0.446, 0.3491], ["O", 0.7959, 0.6931, 0.6895], ["O", 0.5038, 0.1437, 0.8159], ["La", 0.1025, 0.8351, 0.9121], ["O", 0.2073, 0.8609, 0.1067], ["La", 0.0946, 0.4594, 0.2815], ["O", 0.4122, 0.7061, 0.0797], ["O", 0.6223, 0.8921, 0.504], ["O", 0.9534, 0.137, 0.6253], ["O", 0.646, 0.6742, 0.0004], ["La", 0.914, 0.7628, 0.2578], ["Hf", 0.4293, 0.0964, 0.2058], ["O", 0.1962, 0.5519, 0.4767], ["La", 0.4666, 0.8079, 0.427], ["La", 0.4016, 0.4144, 0.1583], ["Hf", 0.8715, 0.0391, 0.7515], ["O", 0.4887, 0.951, 0.2777], ["La", 0.1479, 0.1591, 0.761], ["La", 0.8746, 0.2981, 0.4958], ["O", 0.9897, 0.4188, 0.0047], ["Hf", 0.4003, 0.005, 0.8664], ["O", 0.3317, 0.051, 0.7035], ["O", 0.0916, 0.946, 0.7224], ["La", 0.6557, 0.5824, 0.3145], ["La", 0.1413, 0.4991, 0.9144], ["O", 0.9937, 0.8872, 0.0833], ["O", 0.8435, 0.595, 0.2155], ["O", 0.5173, 0.8648, 0.8714], ["O", 0.6163, 0.4488, 0.1196], ["La", 0.5874, 0.273, 0.3903], ["Hf", 0.115, 0.9711, 0.1947], ["O", 0.4695, 0.0229, 0.0384], ["O", 0.6481, 0.1702, 0.553], ["Hf", 0.1352, 0.4246, 0.6126], ["O", 0.0937, 0.8698, 0.3399], ["La", 0.5539, 0.8413, 0.1003], ["Hf", 0.9624, 0.6627, 0.6663], ["O", 0.2948, 0.857, 0.8171], ["Hf", 0.6118, 0.5051, 0.9422], ["Hf", 0.9295, 0.1759, 0.2297], ["Hf", 0.1754, 0.7208, 0.4237], ["O", 0.8655, 0.9104, 0.8856], ["O", 0.7176, 0.4181, 0.4336], ["O", 0.2113, 0.6773, 0.9697], ["O", 0.058, 0.1187, 0.0992], ["Hf", 0.7577, 0.8057, 0.5336], ["O", 0.4056, 0.1989, 0.343], ["O", 0.7154, 0.9784, 0.057], ["La", 0.8864, 0.3148, 0.8553], ["O", 0.8472, 0.8807, 0.4063], ["O", 0.8046, 0.1676, 0.3578], ["O", 0.0971, 0.6634, 0.2718], ["O", 0.9692, 0.1091, 0.8769], ["Hf", 0.2446, 0.9206, 0.65], ["O", 0.0573, 0.3427, 0.7543], ["O", 0.9343, 0.3413, 0.2665], ["O", 0.7679, 0.341, 0.6794], ["O", 0.8815, 0.0069, 0.2122], ["La", 0.69, 0.5234, 0.6249], ["O", 0.047, 0.7584, 0.5463], ["O", 0.2464, 0.2927, 0.6091], ["La", 0.0016, 0.9755, 0.4984], ["O", 0.9747, 0.5102, 0.6163], ["O", 0.0751, 0.3475, 0.4651], ["O", 0.8343, 0.197, 0.0652], ["O", 0.2179, 0.3076, 0.9251], ["O", 0.3936, 0.2323, 0.0754]]}, "run_times": ["r²SCAN and HSE06 on the channel's crystal in our DFT code (8 atoms): 322 s on 16 vCPUs (Intel Xeon).", "melt, quench and vibrations of the glass with PET-MAD, 6 runs (100 atoms): 1,805 to 3,463 s each on 4 vCPUs (AMD EPYC).", "r²SCAN relaxation of the glass in our DFT code, 6 runs (100 atoms): 272 to 474 s each on 16 vCPUs (AMD EPYC, Intel Xeon).", "levels of the glass in our DFT code, once with HSE06 and twice with dielectric-dependent PBE0, 6 runs (100 atoms): 453 to 999 s each on 16 vCPUs (AMD EPYC, Intel Xeon).", "melt and quench of the insulator on the channel with PET-MAD, 10 runs (235 atoms): 519 to 1,931 s each on 16 vCPUs (AMD EPYC, Intel Xeon).", "r²SCAN relaxation of the stack in our DFT code, 10 runs (235 atoms): 306 to 987 s each on 16 vCPUs (AMD EPYC, Intel Xeon)."]}